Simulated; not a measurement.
{"material": "amorphous SiO₂/largely crystalline HfO₂ with an oxide layer of 50% Na and 50% Nb", "family": "dipole layers between amorphous silica and largely crystalline hafnia", "design": {"dopant": "Na", "codopant": "Nb", "share": 50}, "added_cations_1e14_per_cm2": {"Na": 3.63, "Nb": 3.63}, "method": "Learned potentials made this structure. NEP89 quenched the two films, and PET-MAD relaxed them, and then, with every mass set to 25 u, melted the middle of the stack at 5000 K, held it at 3200 K for 4.5 ps, cooled it to 1400 K in 9 ps and then to 100 K, and relaxed it. r²SCAN at 500 eV (PAW, Γ point, dipole correction) then relaxed it for up to 12 steps, towards 0.12 eV/Å. Atoms tagged 0 stayed where the potentials put them, and those tagged 2 moved as one body. The undoped stacks' and crystalline oxides' values were calculated beforehand in the DFT code, with the same PAW files. A threshold shift is the vacuum step of a blank, which is the same stack with a layer of HfO₂, less this stack's.", "check_against_measurements": "This method missed its check: for six elements, differences between mean shifts were 0.32 V off, where 0.25 was allowed and predicting no change gives 0.44. That supports a large change's direction, and not its size. The other quantities are unchecked. No measured shift was compared for Na. No measured shift was compared for Nb.", "limits": "There is no silicon channel, gate metal or fixed charge, and the layer was put at the interface by hand. The potentials have no explicit long-range electrostatics. PET-MAD's energies favour large dipoles more than r²SCAN's do, so it probably exaggerates differences between layers. The slab's free faces can set its gap. The melt's height is fixed by an assumed volume for each oxide, which the added thickness mostly repeats.", "note": "This is one small glass. Its step scatters from glass to glass by 0.6 to 1.2 V, depending on the layer, so only the mean of many is a prediction. A state's shares are as the DFT code divides it among the atoms, and another division would give other shares.", "zero_of_the_shifts": "The blank only adds HfO₂ to HfO₂, which should shift nothing, yet its vacuum step lies 0.26 ± 0.05 V from that of the stack with no layer, for an unknown cause. So the zero of these shifts is unsure by about that much, and those from the blank were mostly more negative than the measured ones.", "threshold_shift_of_all_cells_V": {"mean": -1.181, "standard_error": 0.086, "cells": 126, "mean_from_the_stack_with_no_layer": -0.92}, "r2SCAN": {"vacuum_step_hafnia_less_silica_eV": 0.809, "slab_gap_eV": 2.801, "highest_filled_state_shares": {"O": 0.95, "Si": 0.0, "Hf": 0.04, "Na": 0.0, "Nb": 0.0}, "lowest_empty_state_shares": {"O": 0.59, "Si": 0.4, "Hf": 0.0, "Na": 0.0, "Nb": 0.01}, "threshold_shift_V": -2.469, "largest_force_left_eV_per_angstrom": 0.193, "dopants": {"Na": {"effective_coordination_number": 4.33, "oxygen_bond_angstrom": 2.383, "share_of_its_oxygens_on_Si": 0.33, "share_of_its_oxygens_on_Hf": 0.72}, "Nb": {"effective_coordination_number": 4.19, "oxygen_bond_angstrom": 1.898, "share_of_its_oxygens_on_Si": 0.29, "share_of_its_oxygens_on_Hf": 0.59}}, "Si_O_Si_bridges": 43, "oxygens_on_one_Si": 9, "O_O_bonds": 0}, "structure_from_the_learned_potentials": {"cell_angstrom": [10.5, 10.5, 29.0], "elements": "O O O O O O Si O O O O Si O Si O O O O O O Si Si O O O Si O O Si Si O O Si O O O Si Si O O O Si O Si O Si O O O O O Si Si Si O O Si Si O Si O Si O Si O O O Si O O O Si O Hf Hf O O Hf O Hf Hf O O Hf O O Hf O O O O O Hf Hf Hf O O O O O O Hf O Hf O O O Hf O Hf O Hf Hf Hf O O Hf O O O O O O Hf O O O O O O O O Hf O O O Hf Hf O O Hf Hf O O Na O O O Na Nb O O Nb O O O O Nb O Na O O Na Nb", "tags": "01110010100100101010101110010100001011001011010001100111001001001101110112221122112222222111111122212222122211122111112121111222112112212122211111111111111111111111", "positions_angstrom": [[5.513, 0.102, 5.565], [9.864, 0.53, 9.859], [0.173, 6.448, 12.176], [6.119, 7.17, 10.461], [1.048, 9.253, 6.328], [4.401, 6.578, 8.453], [4.297, 2.922, 9.373], [0.268, 1.223, 5.523], [4.858, 3.883, 13.755], [9.171, 1.807, 7.51], [7.974, 6.078, 5.395], [5.764, 3.52, 15.108], [6.774, 4.021, 6.374], [9.333, 6.546, 8.137], [7.517, 10.237, 15.008], [2.059, 8.61, 8.642], [9.735, 8.805, 11.351], [5.366, 3.629, 8.455], [9.43, 6.581, 9.764], [2.837, 3.448, 9.015], [5.068, 7.752, 9.409], [8.251, 4.642, 6.174], [4.735, 2.219, 10.669], [8.106, 6.719, 12.002], [2.352, 7.927, 16.377], [6.03, 10.327, 8.579], [4.247, 4.987, 6.411], [6.398, 0.31, 10.031], [10.263, 1.562, 8.662], [2.461, 8.652, 10.188], [8.074, 7.434, 7.582], [4.642, 2.486, 6.156], [9.298, 1.867, 5.89], [9.106, 3.44, 5.452], [1.984, 3.467, 16.228], [2.879, 0.58, 6.064], [6.194, 1.446, 11.22], [1.681, 5.981, 11.717], [4.71, 0.629, 8.038], [7.489, 8.835, 5.468], [1.617, 9.851, 10.844], [4.408, 0.924, 6.448], [2.138, 0.568, 16.595], [1.048, 2.019, 12.714], [7.22, 0.104, 7.525], [4.309, 5.413, 13.528], [5.75, 8.758, 8.342], [9.016, 5.047, 7.563], [2.831, 7.26, 6.508], [1.843, 2.307, 11.269], [2.175, 7.272, 10.918], [1.318, 0.357, 6.444], [1.547, 7.996, 7.234], [1.55, 3.371, 10.108], [2.896, 5.442, 12.63], [1.353, 4.862, 10.593], [7.268, 7.373, 6.149], [4.265, 6.544, 6.831], [6.68, 8.697, 12.735], [5.257, 3.793, 6.843], [1.049, 0.831, 7.981], [6.523, 7.275, 12.062], [5.643, 7.14, 6.189], [7.098, 10.354, 5.913], [7.367, 2.488, 11.248], [4.066, 8.752, 10.227], [0.276, 7.023, 7.517], [0.05, 10.216, 11.101], [5.484, 6.244, 12.767], [0.19, 2.992, 9.304], [8.124, 0.929, 5.251], [9.495, 7.18, 11.309], [3.504, 2.627, 18.565], [0.373, 1.987, 23.318], [0.374, 7.242, 23.316], [5.626, 3.14, 23.74], [9.596, 2.133, 15.272], [8.927, 8.941, 17.875], [9.127, 8.392, 23.741], [9.124, 9.827, 22.212], [0.069, 0.664, 19.374], [5.714, 2.127, 19.548], [2.118, 8.389, 23.742], [7.373, 7.243, 23.321], [7.373, 0.738, 21.732], [3.873, 0.738, 21.729], [2.124, 4.576, 22.219], [5.624, 8.391, 23.749], [9.124, 5.949, 23.69], [5.571, 4.753, 20.045], [8.976, 5.046, 14.529], [2.72, 7.742, 19.224], [8.15, 5.673, 16.186], [2.403, 9.233, 17.932], [7.289, 0.776, 19.53], [8.702, 7.433, 19.095], [7.377, 3.464, 21.925], [3.874, 5.989, 21.734], [0.377, 5.98, 21.737], [0.073, 0.701, 12.392], [0.375, 3.455, 21.927], [3.873, 7.24, 23.321], [5.621, 0.7, 23.686], [2.122, 9.825, 22.211], [1.126, 5.735, 14.96], [0.374, 8.704, 21.918], [2.126, 5.947, 23.691], [5.625, 4.58, 22.215], [3.912, 5.955, 14.978], [4.086, 0.831, 19.601], [0.581, 2.804, 18.772], [5.623, 9.828, 22.217], [9.127, 4.578, 22.218], [5.498, 3.658, 18.235], [5.669, 7.318, 19.456], [8.965, 1.972, 19.885], [0.008, 3.901, 15.074], [5.678, 10.161, 20.186], [2.122, 3.137, 23.747], [8.978, 4.832, 20.108], [3.874, 3.463, 21.93], [7.397, 2.472, 17.775], [0.155, 3.31, 13.027], [3.996, 6.321, 19.635], [3.954, 5.173, 17.906], [9.122, 0.697, 23.685], [3.874, 8.711, 21.932], [0.373, 0.73, 21.733], [9.013, 9.97, 20.013], [9.612, 4.429, 16.918], [7.372, 5.99, 21.737], [2.338, 4.747, 20.066], [7.289, 6.244, 19.703], [9.124, 3.139, 23.744], [5.622, 5.949, 23.689], [1.402, 5.578, 17.743], [7.374, 1.994, 23.314], [9.014, 3.549, 18.656], [7.373, 8.711, 21.93], [2.122, 0.695, 23.683], [3.873, 1.99, 23.315], [8.115, 1.247, 16.245], [2.084, 0.107, 19.784], [7.292, 4.985, 18.09], [8.633, 8.429, 14.184], [6.381, 4.914, 15.656], [5.727, 0.709, 12.533], [4.109, 10.194, 18.053], [8.388, 2.383, 13.256], [5.8, 10.037, 14.162], [4.734, 3.0, 16.305], [0.397, 9.194, 18.349], [2.413, 6.119, 16.16], [9.632, 0.666, 17.555], [6.892, 2.402, 14.935], [8.604, 7.631, 16.327], [4.462, 0.794, 14.944], [3.025, 1.764, 15.63], [2.074, 1.773, 13.924], [0.471, 6.948, 19.666], [4.958, 8.654, 14.742], [7.34, 10.205, 17.801], [8.669, 4.145, 10.687], [2.069, 3.899, 18.4]]}, "structure_after_r2SCAN": {"cell_angstrom": [10.5, 10.5, 29.0], "elements": "O O O O O O Si O O O O Si O Si O O O O O O Si Si O O O Si O O Si Si O O Si O O O Si Si O O O Si O Si O Si O O O O O Si Si Si O O Si Si O Si O Si O Si O O O Si O O O Si O Hf Hf O O Hf O Hf Hf O O Hf O O Hf O O O O O Hf Hf Hf O O O O O O Hf O Hf O O O Hf O Hf O Hf Hf Hf O O Hf O O O O O O Hf O O O O O O O O Hf O O O Hf Hf O O Hf Hf O O Na O O O Na Nb O O Nb O O O O Nb O Na O O Na Nb", "tags": "01110010100100101010101110010100001011001011010001100111001001001101110112221122112222222111111122212222122211122111112121111222112112212122211111111111111111111111", "positions_angstrom": [[5.513, 0.102, 5.565], [9.811, 0.518, 9.826], [0.08, 6.391, 12.159], [6.036, 7.127, 10.47], [1.048, 9.253, 6.328], [4.401, 6.578, 8.453], [4.289, 2.953, 9.38], [0.268, 1.223, 5.523], [4.564, 3.801, 13.622], [9.171, 1.807, 7.51], [7.974, 6.078, 5.395], [5.392, 3.332, 14.98], [6.774, 4.021, 6.374], [9.333, 6.546, 8.137], [7.104, 10.058, 14.964], [2.059, 8.61, 8.642], [9.689, 8.786, 11.332], [5.366, 3.629, 8.455], [9.413, 6.655, 9.738], [2.837, 3.448, 9.015], [5.036, 7.763, 9.409], [8.251, 4.642, 6.174], [4.666, 2.226, 10.672], [8.036, 6.682, 11.984], [1.961, 7.746, 16.33], [6.03, 10.327, 8.579], [4.247, 4.987, 6.411], [6.354, 0.328, 10.038], [10.263, 1.562, 8.662], [2.424, 8.7, 10.194], [8.074, 7.434, 7.582], [4.642, 2.486, 6.156], [9.298, 1.867, 5.89], [9.106, 3.44, 5.452], [1.446, 3.132, 16.266], [2.879, 0.58, 6.064], [5.977, 1.332, 11.313], [1.602, 6.022, 11.674], [4.71, 0.629, 8.038], [7.489, 8.835, 5.468], [1.571, 9.921, 10.796], [4.408, 0.924, 6.448], [1.564, 0.282, 16.444], [0.871, 2.023, 12.72], [7.22, 0.104, 7.525], [4.179, 5.39, 13.512], [5.75, 8.758, 8.342], [9.016, 5.047, 7.563], [2.831, 7.26, 6.508], [1.7, 2.412, 11.327], [2.039, 7.369, 10.945], [1.318, 0.357, 6.444], [1.547, 7.996, 7.234], [1.509, 3.421, 10.091], [2.83, 5.508, 12.558], [1.36, 4.942, 10.492], [7.268, 7.373, 6.149], [4.265, 6.544, 6.831], [6.602, 8.639, 12.738], [5.257, 3.793, 6.843], [1.049, 0.831, 7.981], [6.437, 7.225, 12.066], [5.643, 7.14, 6.189], [7.098, 10.354, 5.913], [7.162, 2.274, 11.678], [4.032, 8.762, 10.224], [0.276, 7.023, 7.517], [-0.011, 10.196, 11.067], [5.462, 6.135, 12.792], [0.223, 2.994, 9.229], [8.124, 0.929, 5.251], [9.43, 7.156, 11.289], [2.971, 2.448, 18.404], [-0.241, 1.83, 23.269], [-0.24, 7.084, 23.268], [5.012, 2.983, 23.691], [9.111, 2.023, 15.325], [8.366, 8.797, 17.875], [8.513, 8.234, 23.692], [8.51, 9.67, 22.164], [-0.506, 0.517, 19.369], [5.145, 1.969, 19.479], [1.505, 8.232, 23.694], [6.759, 7.086, 23.273], [6.759, 0.58, 21.683], [3.259, 0.58, 21.681], [1.51, 4.419, 22.171], [5.01, 8.234, 23.7], [8.51, 5.792, 23.641], [4.972, 4.585, 19.967], [8.732, 5.056, 14.552], [2.13, 7.556, 19.169], [7.743, 5.537, 16.184], [1.831, 9.057, 17.888], [6.691, 0.596, 19.511], [8.102, 7.267, 19.063], [6.763, 3.306, 21.876], [3.26, 5.832, 21.686], [-0.237, 5.823, 21.688], [-0.047, 0.669, 12.363], [-0.239, 3.297, 21.879], [3.259, 7.082, 23.272], [5.007, 0.542, 23.638], [1.509, 9.667, 22.162], [1.004, 5.405, 14.914], [-0.24, 8.547, 21.869], [1.512, 5.79, 23.642], [5.011, 4.423, 22.167], [3.724, 5.897, 14.965], [3.493, 0.699, 19.559], [0.0, 2.622, 18.774], [5.009, 9.671, 22.168], [8.513, 4.421, 22.17], [4.974, 3.489, 18.162], [5.063, 7.153, 19.413], [8.364, 1.811, 19.863], [-0.36, 3.738, 15.159], [5.065, 10.011, 20.127], [1.508, 2.979, 23.699], [8.368, 4.672, 20.061], [3.26, 3.305, 21.882], [6.841, 2.344, 17.698], [-0.136, 3.199, 13.112], [3.41, 6.146, 19.601], [3.43, 5.053, 17.78], [8.509, 0.54, 23.636], [3.261, 8.554, 21.883], [-0.241, 0.573, 21.684], [8.416, 9.803, 19.959], [9.138, 4.277, 16.947], [6.759, 5.833, 21.688], [1.772, 4.553, 19.996], [6.686, 6.079, 19.657], [8.51, 2.982, 23.696], [5.008, 5.792, 23.64], [0.933, 5.364, 17.609], [6.76, 1.836, 23.265], [8.44, 3.376, 18.64], [6.759, 8.554, 21.882], [1.508, 0.537, 23.635], [3.259, 1.832, 23.267], [7.587, 1.079, 16.236], [1.501, -0.042, 19.728], [6.722, 4.843, 18.013], [8.354, 8.302, 14.243], [6.111, 4.697, 15.46], [5.218, 0.452, 12.404], [3.509, 10.089, 17.987], [8.308, 1.341, 13.309], [5.363, 9.93, 14.052], [4.31, 2.919, 16.178], [-0.161, 9.013, 18.304], [2.2, 5.948, 16.15], [9.086, 0.502, 17.543], [6.421, 2.125, 14.786], [8.123, 7.498, 16.316], [4.084, 0.53, 15.079], [2.607, 1.512, 15.706], [1.89, 1.696, 13.916], [-0.119, 6.774, 19.614], [4.402, 8.509, 14.156], [6.777, 10.072, 17.748], [8.24, 4.238, 12.438], [1.484, 3.709, 18.328]]}, "run_times": ["melt and quench of 2 cells with the learned potential PET-MAD, 64 runs (164 atoms): 2,143 to 8,063 s each on 4 vCPUs (AMD EPYC, Intel Xeon).", "r²SCAN relaxation, 127 runs (164 atoms): 98 to 1,112 s each on 16 vCPUs (AMD EPYC, Intel Xeon).", "HSE06 single point, 3 runs (164 atoms): 463 to 929 s each on 16 vCPUs (AMD EPYC, Intel Xeon)."]}